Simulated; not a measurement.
{"formula": "Zr3TiPd2", "space_group": "P4mm", "property": "plasma frequency and Fermi velocity", "method": {"name": "r²SCAN", "program": "The DFT code and BoltzTraP2 26.3.1", "known_error": "In our tests on 28 metals, its plasma frequencies missed the measured ones by 13% in the median and were mostly too high, most of all in the magnets Fe and FeSn, at 1.7 and 2.6 times the measured."}, "notes": ["BoltzTraP2 interpolated the bands from 424 irreducible k-points. The sums over the Fermi surface are at 300 K, without spin–orbit coupling. The plasma frequency is Drude's, unscreened. All electrons are taken to have one mean free path λ, which isn't calculated. Correlations that make electrons heavier are left out."], "values": {"plasma_frequency_eV": 4.14, "rms_fermi_velocity_1e5_m_per_s": 4.34, "resistivity_times_mean_free_path_1e-16_ohm_m2": 13.2, "lowest_plasma_frequency_eV": 3.61, "highest_plasma_frequency_eV": 4.38, "resistivity_times_mean_free_path_along_best_axis_1e-16_ohm_m2": 11.9, "resistivity_times_mean_free_path_along_worst_axis_1e-16_ohm_m2": 16.8}, "structure": {"cell": {"a": 3.266, "c": 10.696}, "sites": [["Zr", "1a", 0, 0, 0], ["Zr", "1a", 0, 0, 0.3261], ["Zr", "1b", 0.5, 0.5, 0.5212], ["Ti", "1b", 0.5, 0.5, 0.8262], ["Pd", "1a", 0, 0, 0.6872], ["Pd", "1b", 0.5, 0.5, 0.1626]], "relaxed_in": "r²SCAN", "starting_structure": "a calculated one from the Open Quantum Materials Database"}, "ground_state": {"method": "r²SCAN", "program": "dft", "energy_above_hull_meV_per_atom": 19, "magnetic_order": "none"}, "notes_on_the_results": {"notes": ["The plasma frequency is 4.38 eV in the ab plane and 3.61 along c, with a root mean square of 4.14. On their own k-mesh, these sums have 0.66 states per eV and atom at the Fermi level.", "The resistivity times λ is 11.9 × 10⁻¹⁶ Ω m² in the ab plane and 16.8 along c, with a harmonic mean of 13.2."]}, "run_times": {"this_property": ["r²SCAN single point with band energies, 2 runs (6 atoms, 392 k-points): 17 s (bands at 72 k-points) and 28 s (bands at 180 k-points) on 4 vCPUs (AMD EPYC).", "r²SCAN single point with band energies, 3 runs (6 atoms, 392 k-points): from 11 s (bands at 320 k-points) to 14 s (bands at 424 k-points) on 16 vCPUs (AMD EPYC), summing to 37 s.", "BoltzTraP2, band interpolation and Boltzmann transport, 3 runs (6 atoms, 5 bands): from 3 s (72 irreducible k-points) to 3 s (424 irreducible k-points) on 4 vCPUs (AMD EPYC), summing to 9 s.", "Together these used 13 vCPU-minutes."]}}